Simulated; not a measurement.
{"formula": "Ag2ZnZr2F14", "space_group": "C2/m", "property": "electronic permittivity and Born charges", "method": {"name": "HSE06 perturbation theory, with the ions held, on the structure from r²SCAN, in its magnetic order and averaged over that order's domains", "program": "dft", "known_error": "In our tests of HSE06 on 15 magnetic insulators, beside four in which it gave no value or didn't finish, the electronic permittivity was typically 6% from the measured one, and no crystal's mean error was much over 10%, except in two compounds of Eu, whose values were 20 and 51% too high, but no tested crystal had a moment on a 4d or 5d metal."}, "notes": ["The indices and the reflectance, at normal incidence, hold well below the gap and above the vibrations, and the polarisability is by Clausius and Mossotti's relation. A single permittivity is a mean over directions, and the single index and the reflectance follow from the mean electronic permittivity. The principal indices are listed lowest first, and the birefringence is their spread.", "Tensors have x along a and y in the plane of a and b, and a Born tensor is that of the atom at its site's listed position, with a row for each direction of the field. An element's sites are numbered in the structure's order.", "The structure's stability wasn't tested in HSE06.", "The remaining notes are on the crystal's structure and ground state.", "r²SCAN can choose the wrong magnetic order, or give one to a crystal that really has none."], "caution": "Some of these results are doubtful; see the notes after them.", "values": {"electronic_permittivity": 2.62, "refractive_index": 1.62, "principal_refractive_indices": [1.495, 1.643, 1.713], "birefringence": 0.218, "reflectance_below_the_gap": 0.056, "electronic_polarisability_Å3_per_formula_unit": 23.0, "electronic_permittivity_tensor": [[2.74, 0, -0.31], [0, 2.7, 0], [-0.31, 0, 2.43]], "born_charges_e": [{"site": "Ag", "mean": 2.4, "tensor": [[2.47, 0, -0.23], [0, 2.81, 0], [-0.43, 0, 1.92]]}, {"site": "Zn", "mean": 2.61, "tensor": [[2.55, 0, -0.43], [0, 2.58, 0], [-0.01, 0, 2.69]]}, {"site": "Zr", "mean": 5.1, "tensor": [[4.97, 0, -0.4], [0, 5.18, 0], [-0.04, 0, 5.14]]}, {"site": "F1", "mean": -1.31, "tensor": [[-0.88, 0, -0.48], [0, -0.62, 0], [-0.91, 0, -2.44]]}, {"site": "F2", "mean": -0.81, "tensor": [[-1.24, 0, 0.37], [0, -0.42, 0], [0.56, 0, -0.78]]}, {"site": "F3", "mean": -1.31, "tensor": [[-2.17, 0, 0.84], [0, -0.68, 0], [0.74, 0, -1.07]]}, {"site": "F4", "mean": -1.43, "tensor": [[-2.72, 0, 0.91], [0, -0.57, 0], [0.97, 0, -1.0]]}, {"site": "F5", "mean": -1.23, "tensor": [[-0.72, -0.13, -0.06], [-0.19, -1.87, -0.42], [-0.2, -0.39, -1.09]]}, {"site": "F6", "mean": -1.27, "tensor": [[-0.66, -0.11, -0.36], [0.26, -1.88, 0.63], [-0.33, 0.65, -1.28]]}]}, "structure": {"cell": {"a": 9.021, "b": 6.643, "c": 9.157, "beta": 91}, "sites": [["Ag", "4i", 0.1915, 0, 0.3881], ["Zn", "2a", 0, 0, 0], ["Zr", "4i", 0.392, 0, 0.7946], ["F", "2b", 0, 0.5, 0], ["F", "2c", 0, 0, 0.5], ["F", "4i", 0.1926, 0, 0.8866], ["F", "4i", 0.4011, 0, 0.2871], ["F", "8j", 0.0847, 0.202, 0.1428], ["F", "8j", 0.1835, 0.32, 0.3796]], "relaxed_in": "r²SCAN", "starting_structure": "a calculated one from the Materials Project"}, "ground_state": {"method": "r²SCAN", "program": "dft", "energy_above_hull_meV_per_atom": 7, "magnetic_order": "antiferromagnetic"}, "notes_on_the_results": {"notes": ["Where the gap without exact exchange is narrow or closed, as it is here, HSE06's electronic permittivity can be far off.", "The remaining notes are on the crystal's structure and ground state.", "Without a U, the gap in r²SCAN of a compound with moments on an open d shell can be several times too narrow."]}, "run_times": {"this_property": ["HSE06 single point (38 atoms, 16 k-points, spin-polarised): 2.5 min on 16 vCPUs (AMD EPYC).", "HSE06 DFPT permittivity and Born charges with their ground state (38 atoms, 16 k-points, further k-points of its own for the field's response, spin-polarised): 18 min on 32 vCPUs (AMD EPYC).", "Together these used 10 vCPU-hours."]}}